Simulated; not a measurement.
{"formula": "Cs3HoY2Se6", "space_group": "C2/m", "property": "band gap", "method": {"name": "HSE06, without phonons or spin–orbit coupling", "program": "our DFT code", "known_error": "In our tests on six semiconductors with 4f electrons in the core, HSE06's gap was narrower than the measured one, mostly an edge of absorption, by 0.35 eV on average and by up to 0.6."}, "notes": ["HSE06's band edges were sought on its k-mesh, at points where the ground state's bands lie at or near their edges, and where its own levels pointed to a narrower gap. So a place that symmetry doesn't fix is usually taken from those bands, and is only rough.", "Real 4f levels can lie within the gap, and absorb light below it.", "Coordinates of k are in the reciprocal axes of the conventional cell.", "The remaining notes are on the crystal's structure and ground state.", "Ho is calculated as trivalent, with its 4f electrons held in the core, so their moment and levels are left out. Its PAW file is pslibrary's, regenerated with an added f projector that was set by agreement with VASP."], "structure": {"cell": {"a": 7.282, "b": 12.614, "c": 8.657, "beta": 106.28}, "sites": [["Cs", "2a", 0, 0, 0], ["Cs", "4g", 0, 0.3329, 0], ["Ho", "2d", 0, 0.5, 0.5], ["Y", "4h", 0, 0.1666, 0.5], ["Se", "4i", 0.2307, 0, 0.6868], ["Se", "8j", 0.2279, 0.3342, 0.6865]], "relaxed_in": "r²SCAN+rVV10", "starting_structure": "a calculated one from the Alexandria database"}, "values": {"band_gap_eV": 2.61, "gap_type": "indirect", "valence_top_at": "Γ", "conduction_bottom_at": "zone-boundary point k = (0.5, 0.5, −0.5)", "least_direct_gap_eV": 3.07, "least_direct_gap_at": "near k = (0.51, 0.3, −0.45)"}, "ground_state": {"method": "r²SCAN+rVV10", "program": "our DFT code", "energy_above_hull_meV_per_atom": 1, "band_gap_eV": 2.12, "magnetic_order_without_4f_moments": "none"}, "run_times": {"this_property": ["Our DFT code, HSE06 single point with band energies (12 atoms, 30 k-points, bands at 5 k-points): 2.9 min on 16 vCPUs (Intel Xeon)."]}}